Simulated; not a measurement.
{"formula": "Zr2Ni2GaBi", "space_group": "I-42d", "property": "infrared spectrum", "method": {"name": "r²SCAN, from the harmonic vibrations at Γ and the Born charges", "program": "dft", "known_error": "In our tests of r²SCAN on 200 measured infrared and Raman lines of 41 crystals, half of the frequencies were within 1.6% and nine in ten within 7%, soft ones worst, but no intensity was compared with a measurement."}, "notes": ["By symmetry, the optical modes are 2A1 + 4B1, seen in Raman spectra alone; 4B2 + 10E, seen in both Raman and infrared spectra; and 3A2, seen in neither.", "Only a few kinds of bond are examined in naming a mode's motion, so it may also stretch others.", "The lines are at their harmonic, transverse frequencies. Stability away from Γ wasn't calculated. Intensities are areas, averaged over directions and for a mole of the formula as it's written. A relative one has the largest as 100, and is null where symmetry forbids the line. Brackets give the direction of the field that is absorbed. Only the main shares of the kinetic energy are given.", "The values leave out spin–orbit coupling.", "The remaining notes are on the crystal's structure and ground state.", "In an intermetallic compound, boride, carbide or silicide of a transition metal, the gap in r²SCAN can be too wide as well as too narrow."], "structure": {"cell": {"a": 6.074, "c": 12.105}, "sites": [["Zr", "8c", 0, 0, 0.2413], ["Ni", "8d", 0.2399, 0.25, 0.125], ["Ga", "4a", 0, 0, 0], ["Bi", "4b", 0, 0, 0.5]], "relaxed_in": "r²SCAN", "starting_structure": "a calculated one from the Open Quantum Materials Database"}, "values": {"infrared_active_lines": 14, "strongest_line_cm-1": 242, "its_intensity_km_per_mol": 504, "total_intensity_km_per_mol": 1789, "highest_polar_longitudinal_frequency_cm-1": 261, "lines": [{"frequency_cm-1": 84, "symmetry": "B1", "relative_intensity": null, "raman_active": true, "kinetic_energy": "Bi 69%, Zr 24%"}, {"frequency_cm-1": 85, "symmetry": "E (⊥ c)", "relative_intensity": 0, "raman_active": true, "kinetic_energy": "Bi 66%, Zr 26%"}, {"frequency_cm-1": 103, "symmetry": "E (⊥ c)", "relative_intensity": 0, "raman_active": true, "kinetic_energy": "Zr 40%, Bi 40%, Ga 19%"}, {"frequency_cm-1": 117, "symmetry": "E (⊥ c)", "relative_intensity": 0, "raman_active": true, "kinetic_energy": "Zr 45%, Ga 43%"}, {"frequency_cm-1": 129, "symmetry": "B2 (∥ c)", "relative_intensity": 1, "raman_active": true, "kinetic_energy": "Bi 57%, Ga 17%"}, {"frequency_cm-1": 151, "symmetry": "B1", "relative_intensity": null, "raman_active": true, "kinetic_energy": "Ga 52%, Zr 25%, Bi 20%"}, {"frequency_cm-1": 160, "symmetry": "E (⊥ c)", "relative_intensity": 12, "raman_active": true, "kinetic_energy": "Ni 67%, Ga 15%"}, {"frequency_cm-1": 171, "symmetry": "E (⊥ c)", "relative_intensity": 1, "raman_active": true, "kinetic_energy": "Ni 59%, Zr 30%"}, {"frequency_cm-1": 175, "symmetry": "A2", "relative_intensity": null, "raman_active": false, "kinetic_energy": "Zr 83%, Ni 17%"}, {"frequency_cm-1": 177, "symmetry": "A1", "relative_intensity": null, "raman_active": true, "kinetic_energy": "Zr 78%, Ni 22%"}, {"frequency_cm-1": 184, "symmetry": "E (⊥ c)", "relative_intensity": 6, "raman_active": true, "kinetic_energy": "Ga 56%, Zr 26%"}, {"frequency_cm-1": 194, "symmetry": "A2", "relative_intensity": null, "raman_active": false, "kinetic_energy": "Ni 91%"}, {"frequency_cm-1": 200, "symmetry": "B2 (∥ c)", "relative_intensity": 57, "raman_active": true, "kinetic_energy": "Ni 74%, Zr 22%"}, {"frequency_cm-1": 201, "symmetry": "B2 (∥ c)", "relative_intensity": 7, "raman_active": true, "kinetic_energy": "Ga 68%"}, {"frequency_cm-1": 203, "symmetry": "E (⊥ c)", "relative_intensity": 19, "raman_active": true, "kinetic_energy": "Zr 41%, Ga 31%, Ni 26%"}, {"frequency_cm-1": 206, "symmetry": "A1", "relative_intensity": null, "raman_active": true, "kinetic_energy": "Ni 78%, Zr 22%"}, {"frequency_cm-1": 211, "symmetry": "B1", "relative_intensity": null, "raman_active": true, "kinetic_energy": "Ni 62%, Zr 17%", "motion": "stretches Ni–Bi"}, {"frequency_cm-1": 211, "symmetry": "E (⊥ c)", "relative_intensity": 33, "raman_active": true, "kinetic_energy": "Zr 46%, Ni 32%, Bi 19%"}, {"frequency_cm-1": 233, "symmetry": "B1", "relative_intensity": null, "raman_active": true, "kinetic_energy": "Zr 34%, Ga 33%, Ni 32%"}, {"frequency_cm-1": 233, "symmetry": "A2", "relative_intensity": null, "raman_active": false, "kinetic_energy": "Ni 92%", "motion": "stretches Ni–Bi"}, {"frequency_cm-1": 236, "symmetry": "E (⊥ c)", "relative_intensity": 65, "raman_active": true, "kinetic_energy": "Zr 56%, Ni 32%"}, {"frequency_cm-1": 242, "symmetry": "E (⊥ c)", "relative_intensity": 100, "raman_active": true, "kinetic_energy": "Ni 47%, Zr 44%", "motion": "stretches Ni–Bi"}, {"frequency_cm-1": 242, "symmetry": "B2 (∥ c)", "relative_intensity": 52, "raman_active": true, "kinetic_energy": "Ni 76%, Zr 20%", "motion": "stretches Ni–Bi"}]}, "ground_state": {"method": "r²SCAN", "program": "dft", "energy_above_hull_meV_per_atom": 0, "magnetic_order": "none"}, "notes_on_the_results": {"notes": ["The Born charges, as means over directions and each element's atoms, are 2.62 for Zr, −3.58 for Ni, 0.94 for Ga and 0.98 for Bi. A line's dipole needn't follow from the mean Born charges, since their principal values run from 2.10 to 3.14 for Zr."]}, "run_times": {"this_property": ["r²SCAN DFPT Γ-point phonons, permittivity and Born charges with their ground state (12 atoms, 200 k-points, further k-points of its own for the field's response): 1.7 min on 16 vCPUs (AMD EPYC)."]}}